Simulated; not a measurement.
{"formula": "KAu(NO3)4", "space_group": "P2_1/c", "property": "band gap", "method": {"name": "HSE06, without phonons or spin–orbit coupling, but for the values that name the coupling", "program": "dft", "known_error": "In our one test on a compound with trivalent Cu, Ag or Au, the mixed-valent AgO, HSE06's gap was a few tenths of an eV narrower than the measured one, though it often overstates other metals' gaps between d levels."}, "notes": ["If this gap lies between the filled and the empty d levels of Au, excitations within that shell can absorb light far below it.", "The change that spin–orbit coupling makes to the gap is from HSE06 made self-consistent with it.", "Coordinates of k are in the reciprocal axes of the conventional cell."], "structure": {"cell": {"a": 8.496, "b": 7.068, "c": 10.087, "beta": 120.51}, "sites": [["K", "2a", 0, 0, 0], ["Au", "2d", 0.5, 0, 0.5], ["N", "4e", 0.198, 0.246, 0.336], ["N", "4e", 0.3329, 0.6078, 0.1723], ["O", "4e", 0.0669, 0.1898, 0.7213], ["O", "4e", 0.2331, 0.706, 0.1975], ["O", "4e", 0.2546, 0.2051, 0.9685], ["O", "4e", 0.2851, 0.1064, 0.309], ["O", "4e", 0.3282, 0.6508, 0.0401], ["O", "4e", 0.4304, 0.0199, 0.7519]], "relaxed_in": "r²SCAN", "starting_structure": "a calculated one from the Materials Project"}, "values": {"band_gap_eV": 3.89, "gap_type": "indirect, but nearly direct", "valence_top_at": "zone-boundary point k = (0.5, 0, 0)", "conduction_bottom_at": "zone-boundary point k = (0.5, 0.5, −0.5)", "least_direct_gap_eV": 3.9, "least_direct_gap_at": "zone-boundary point k = (0.5, 0, 0)", "band_gap_with_spin_orbit_eV": 3.93, "least_direct_gap_with_spin_orbit_eV": 3.94}, "ground_state": {"method": "r²SCAN", "program": "dft", "energy_above_hull_meV_per_atom": 0, "band_gap_eV": 2.6, "band_gap_with_spin_orbit_eV": 2.62, "magnetic_order": "none"}, "notes_on_the_results": {"notes": ["In hindsight, the test on AgO probably shows no error of HSE06's."]}, "run_times": {"this_property": ["HSE06 single point with band energies (36 atoms, 24 k-points, bands at 4 k-points): 74 s on 32 vCPUs (Intel Xeon).", "HSE06 single point with band energies (36 atoms, 8 k-points, bands at 1 k-point): 27 s on 16 vCPUs (AMD EPYC).", "HSE06+SOC single point with band energies (36 atoms, 8 k-points, bands at 1 k-point): 2.0 min on 32 vCPUs (AMD EPYC).", "Together these used 1.8 vCPU-hours."]}}